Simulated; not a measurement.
{"formula": "ZrRhGa2", "space_group": "Cmcm", "property": "relaxed structure and formation energy", "method": {"name": "r²SCAN", "program": "dft", "known_error": "On alloys and other crystals with few anions or none in our tests, it missed measured formation enthalpies by 0.05 eV per atom and volumes by 1.5% on average. Its competing phases and elements may have used one too. Put on one zero, their energies agreed within 0.13 meV per atom in nine of ten, but about one magnetic run in fifty ended in another state."}, "notes": ["A learned potential took the relaxation's first steps, and DFT finished it. No distortion of lower symmetry was looked for, except any that an order of spins or orbitals brings, so the crystal may be unstable against one.", "The hull is built from a list of measured and predicted phases of these elements, in the same method. Most of those were relaxed by a learned potential and then loosely by DFT, which in a few left the potential's cell as it was.", "In our tests the cohesive energies of 22 transition metals missed by 0.4 eV per atom on average, and a compound carries its elements' errors in proportion.", "The states at the Fermi level are averaged over about 0.1 eV.", "The formation energy is relative to ω-Zr (lower in r²SCAN than its usual form), fcc Rh and α-Ga."], "values": {"formation_energy_eV_per_atom": -0.788, "energy_above_hull_meV_per_atom": 15, "cohesive_energy_eV_per_atom": 4.99, "band_gap_eV": 0.0, "states_at_fermi_level_per_eV_per_atom": 0.43, "unenhanced_sommerfeld_coefficient_mJ_per_K2_per_mol_of_atoms": 1.01, "density_g_per_cm3": 8.43, "volume_Å3_per_atom": 16.42, "magnetic_order": "none", "dimensions_of_bonding": 3, "is_polar": false, "nearest_neighbours_Å": {"Rh–Ga": 2.52, "Zr–Rh": 2.76}, "neighbours": {"Zr": "5 Rh (1 at 2.76, 2 at 2.98 and 2 at 3.40 Å), 10 Ga (4 at 2.88, 2 at 3.09 and 4 at 3.22 Å) and 2 Zr at 3.57 Å", "Rh": "6 Ga (2 at 2.52 and 4 at 2.57 Å) and 5 Zr (1 at 2.76, 2 at 2.98 and 2 at 3.40 Å)", "Ga": "3 Rh (1 at 2.52 and 2 at 2.57 Å), 2 Ga at 2.57 and 2.61 Å and 5 Zr (2 at 2.88, 1 at 3.09 and 2 at 3.22 Å)"}, "shortest_distances_of_other_pairs_Å": {"Rh–Rh": 3.94}, "lowest_mixture_of_other_formulas": [{"formula": "Zr3Rh2Ga4", "space_group": "P-6", "share_of_atoms": 0.5, "formation_energy_eV_per_atom": -0.826, "structure_is_by_analogy": true}, {"formula": "Zr2Rh3Ga9", "space_group": "Cmcm", "share_of_atoms": 0.389, "formation_energy_eV_per_atom": -0.665, "structure_is_by_analogy": true}, {"formula": "Rh2ZrGa", "space_group": "I4/mmm", "share_of_atoms": 0.111, "formation_energy_eV_per_atom": -0.945, "structure_is_from": "OQMD"}], "energy_above_that_mixture_meV_per_atom": -12}, "structure": {"cell": {"a": 4.218, "b": 9.747, "c": 6.392}, "sites": [["Zr", "4c", 0, 0.0817, 0.25], ["Rh", "4c", 0, 0.7981, 0.25], ["Ga", "8f", 0, 0.3703, 0.0492]], "relaxed_in": "r²SCAN", "before_relaxation": {"source": "a calculated one from the Alexandria database", "space_group": "Cmcm", "cell": {"a": 4.257, "b": 9.823, "c": 6.429}, "sites": [["Zr", "4c", 0, 0.0819, 0.25], ["Rh", "4c", 0, 0.7996, 0.25], ["Ga", "8f", 0, 0.3705, 0.048]]}}, "notes_on_the_results": {"notes": ["The crystal lies 15 meV per atom above another structure of this formula, one built by analogy with a form of ZrCoGa₂, in space group I4mm. That structure has a formation energy of −0.803 eV per atom and 16.5 Å³ per atom, and is listed with 40 atoms in its primitive cell. On its own mesh of k-points, that structure's gap is zero in r²SCAN.", "The relaxed crystal is itself among the listed phases, one from Alexandria.", "No lower state came from starting with parallel or opposed spins."]}, "run_times": {"relaxation_and_ground_state": ["The learned potential PET-MAD, first guess at the structure, which DFT may not use (8 atoms): 13 s on 4 vCPUs (AMD EPYC).", "r²SCAN single point, 12 runs: from 5 s (8 atoms, 72 k-points, spin-polarised) to 40 s (16 atoms, 120 k-points, spin-polarised, light settings) on 4 vCPUs, summing to 3.4 min.", "r²SCAN relaxation, 2 runs (8 atoms): 8 s (288 k-points, 5 steps) and 17 s (750 k-points, 3 steps) on 4 vCPUs (AMD EPYC 9R45).", "r²SCAN single point with band energies (8 atoms, 320 k-points, bands at 330 k-points): 29 s on 4 vCPUs (Intel Xeon 6975P-C).", "Together these used 18 vCPU-minutes."]}}